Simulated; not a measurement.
{"formula": "LuHPo", "space_group": "P-6m2", "property": "refractive index and optical absorption", "method": {"name": "r²SCAN by independent particles, moved to HSE06's gap, without excitons, local fields, phonons or spin–orbit coupling", "program": "dft", "known_error": "In our tests on 54 crystals with direct gaps over 1.2 eV, it missed the refractive index measured below the gap by 3% on average, while Abbe numbers were about a quarter too high, and absorption near the edge was often only half the measured."}, "notes": ["If p, d or f levels of Po form a band edge, spin–orbit coupling mixes them, which can shrink the spread between polarisations.", "The onsets share the error of HSE06's gap. We have no test against measurement on compounds of Po or At, and in our tests on 56 of Tl, Pb or Bi, HSE06 without spin–orbit coupling missed the measured gap by 0.5 eV on average, and was usually too wide.", "The remaining notes are on the crystal's structure and ground state.", "Nearly all the compounds of Po from which the hull is built are copies of like elements' compounds, so a missing competing phase is likelier than usual.", "Without spin–orbit coupling, the gap in r²SCAN of a compound of Pb, Bi or Po can be far wider than the real one, as it is in PbTe and Bi₂Te₃.", "With spin–orbit coupling a gap in r²SCAN is usually too narrow, so it needn't be nearer the real one than the gap without."], "caution": "Some of these results are doubtful; see the notes after them.", "values": {"refractive_index_at_long_wavelengths": 3.24, "electronic_permittivity": 10.5, "refractive_index_at_589_nm": 3.71, "refractive_index_at_589_nm_by_polarisation": {"across c": 3.63, "along c": 3.87}, "birefringence_at_long_wavelengths": 0.217, "birefringence_at_589_nm": 0.236, "abbe_number": null, "onset_of_direct_absorption_at_1_per_μm_eV": 2.26, "onset_above_band_gap_eV": 0.44, "onset_of_direct_absorption_at_10_per_μm_eV": 2.89, "direct_absorption_at_589_nm_per_μm": 0, "efficiency_of_an_ideal_solar_cell_0.5_μm_thick_by_direct_absorption_percent": 13.0}, "structure": {"cell": {"a": 3.985, "c": 4.285}, "sites": [["Lu", "1a", 0, 0, 0], ["H", "1c", "1/3", "2/3", 0], ["Po", "1f", "2/3", "1/3", 0.5]], "relaxed_in": "r²SCAN", "starting_structure": "a guess, made by putting other elements into another crystal's structure, with its cell estimated from like compounds, by learned potentials and a fit to DFT's volumes"}, "ground_state": {"method": "r²SCAN", "program": "dft", "energy_above_hull_meV_per_atom": 39, "magnetic_order": "none"}, "notes_on_the_results": {"notes": ["Every transition is moved up by 0.36 eV, which makes the least direct gap 2.24 eV, as in HSE06. The band gap in HSE06 is 1.82 eV, and without phonons nothing is absorbed between the two.", "The transition across r²SCAN's least direct gap, at A, is allowed: its Kane energy 2|p|²/m is 9.40 eV, as a mean over polarisations (14 across c and 0.00 along c). That is summed over the 2 transitions within about 0.03 eV of the lowest.", "Some polarisation reaches 1 per μm at 2.25 eV, and at 2.45 eV all of them do, a spread of 0.20 eV. By axis, it is first reached at 2.25 eV across c and 2.45 eV along c.", "Up to 9 eV, the mean ε₂, smoothed by 0.1 eV, has peaks of 18 at 3.4 eV, 23 at 4.6 eV and 5.6 at 7.9 eV.", "The mean index rises by 0.4864 from 656 to 486 nm, for an Abbe number of 5.6, which doesn't count, since the crystal absorbs at or near those wavelengths.", "Sunlight (AM1.5G) offers 19.2 mA/cm² above the band gap of 1.82 eV, of which a film 500 nm thick on a mirror, with no reflection at its front, absorbs 9.4 by direct transitions. With only the radiative loss of a perfect absorber with that gap, a film's efficiency would be 13.0%. With so indirect a gap a real film also absorbs with a phonon's help, as silicon does, and could be far more efficient.", "Spin–orbit coupling, which is left out, narrows the least direct gap by 0.69 eV, and may move the onsets by as much. The absorption at 589 nm could then be much stronger. A solar cell's efficiency could be far from this one."]}, "run_times": {"this_property": ["HSE06 single point with band energies (3 atoms, 6×6×6 k-mesh, bands at 1 k-point): 10 s on 16 vCPUs (AMD EPYC).", "r²SCAN single point with independent-particle optics, 2 runs (3 atoms, 7×7×7 k-mesh): 8 s (1 k-point for the optics, 11 empty bands) and 44 s (18 empty bands, k·p interpolation between the k-points) on 4 vCPUs (AMD EPYC).", "Together these used 6.1 vCPU-minutes."]}}